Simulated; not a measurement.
{"series": "Ru(OH)* + H* → Ru* + H2O*, on the clean faces of conductors", "what_changes": "the face", "about": "These values are gathered from the members' own records, and the series may have further members that aren't given here. A pair of members is compared in the methods that have both. The methods disagree on it if two put it in opposite orders, each by more than any stated margin, and it's otherwise too close to tell if one is within that margin. Signs are counted likewise. A percentage is null where the mean size is within the margin. Agreement between methods doesn't show that they're right.", "quantities": [{"quantity": "the reaction's energy, in eV", "methods_and_checks": ["Plane-wave PAW DFT. rev-vdW-DF2 made the structures and vibrations, from starts that learned potentials proposed, and r²SCAN+rVV10, optB88-vdW and RPBE are single points on those structures. optB88-vdW is close kin to rev-vdW-DF2, so their agreement shows little, and RPBE has no dispersion, so it binds large fragments too weakly. A star marks what is adsorbed. Each fragment is alone in its cell on a clean face, where a film that grows is crowded and rough. Energies are electronic, with no zero-point energy unless they say so. Against 9 binding energies of H, O and small molecules on Ru, Rh and Ir, derived from measurements, the mean absolute error was 0.33 eV (29% of the mean size) in rev-vdW-DF2, 0.49 (43%) in r²SCAN+rVV10, 0.33 (29%) in optB88-vdW and 0.29 (25%) in RPBE. In rev-vdW-DF2, all of them were too strong. RPBE's error is mostly that of NH₃ and two alkanes, which it binds too weakly or not at all. In rev-vdW-DF2, 7 differences between them of over 0.2 eV (0.61 on average) were 25% off, and 100% had the right sign. So rev-vdW-DF2 missed our pass mark (0.2 eV and 25%, with differences under 50% off and 85% right in sign). Trends between faces are barely tested. No measured case had a halogen, a precursor or a large ligand, or was on Mo or a compound. In all 26 whole reactions that were checked against tabulated enthalpies (of metal halides, carbonyls and RuO₄), all four methods put the way from the gaseous precursor to the film too far uphill, by a mean 1.6 to 1.9 eV a molecule (47% to 57% of the mean size). Their spread doesn't show this error, and how it's shared among the steps is unknown."], "members": [{"member": "CsCl-type RuSi(110)", "rev-vdW-DF2": 0.59, "r²SCAN+rVV10": 0.4, "optB88-vdW": 0.59, "RPBE": 0.55}, {"member": "Ru(0001)", "rev-vdW-DF2": 0.85, "r²SCAN+rVV10": 0.9, "optB88-vdW": 0.82, "RPBE": 0.93}, {"member": "Ru(10-11)", "rev-vdW-DF2": 0.99, "r²SCAN+rVV10": 1.09, "optB88-vdW": 0.94}, {"member": "Ru(10-15)", "rev-vdW-DF2": 0.75, "r²SCAN+rVV10": 0.86, "optB88-vdW": 0.74, "RPBE": 0.58}, {"member": "RuAl(100)", "rev-vdW-DF2": 0.49, "r²SCAN+rVV10": 0.31, "optB88-vdW": 0.59, "RPBE": 0.57}, {"member": "RuAl(110)", "rev-vdW-DF2": 0.97, "r²SCAN+rVV10": 1.04, "optB88-vdW": 0.94, "RPBE": 0.99}]}, {"quantity": "the barrier, as the rise from the reactants to the highest of them, the top and the products, in eV", "methods_and_checks": ["Plane-wave PAW DFT. rev-vdW-DF2 made the structures and vibrations, from starts that learned potentials proposed, and r²SCAN+rVV10, optB88-vdW and RPBE are single points on those structures. optB88-vdW is close kin to rev-vdW-DF2, so their agreement shows little, and RPBE has no dispersion, so it binds large fragments too weakly. A star marks what is adsorbed. Each fragment is alone in its cell on a clean face, where a film that grows is crowded and rough. Energies are electronic, with no zero-point energy unless they say so. Against 15 barriers of small molecules on Ru, Rh, Ir and NiAl, derived from measurements (three are those of functionals that match molecular beams, one of them RPBE), the mean absolute error was 0.41 eV (46% of the mean size) in rev-vdW-DF2, 0.50 (55%) in r²SCAN+rVV10, 0.35 (39%) in optB88-vdW and 0.16 (18%) in RPBE. On average rev-vdW-DF2 put the 7 from the gas 0.56 eV (77%) too low, the 5 splittings on the surface 0.29 eV (31%) too low and the 3 recombinations 0.28 eV (22%) too high. In rev-vdW-DF2, 29 differences between them of over 0.2 eV (0.87 on average) were 58% off, and 86% had the right sign. So rev-vdW-DF2 missed our pass mark (0.2 eV and 25%, with differences under 50% off and 85% right in sign). RPBE met it. Trends between faces are barely tested. No measured case had a halogen, a precursor or a large ligand, or was on Mo or a silicide. In all 26 whole reactions that were checked against tabulated enthalpies (of metal halides, carbonyls and RuO₄), all four methods put the way from the gaseous precursor to the film too far uphill, by a mean 1.6 to 1.9 eV a molecule (47% to 57% of the mean size). Their spread doesn't show this error, and how it's shared among the steps is unknown."], "members": [{"member": "CsCl-type RuSi(110)", "r²SCAN+rVV10": 1.11, "optB88-vdW": 1.02, "RPBE": 1.1}, {"member": "Ru(0001)", "rev-vdW-DF2": 1.5, "r²SCAN+rVV10": 1.59, "optB88-vdW": 1.43, "RPBE": 1.52}, {"member": "Ru(10-11)", "rev-vdW-DF2": 1.42, "r²SCAN+rVV10": 1.56, "optB88-vdW": 1.41, "RPBE": 1.52}, {"member": "Ru(10-15)", "rev-vdW-DF2": 1.41, "r²SCAN+rVV10": 1.58, "optB88-vdW": 1.43, "RPBE": 1.22}, {"member": "RuAl(100)", "r²SCAN+rVV10": 1.09, "optB88-vdW": 1.32, "RPBE": 1.43}, {"member": "RuAl(110)", "rev-vdW-DF2": 1.4, "r²SCAN+rVV10": 1.52, "optB88-vdW": 1.4, "RPBE": 1.49}]}]}